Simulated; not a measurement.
{"formula": "AgIn2SbTe2", "space_group": "I-4m2", "property": "surface energy and band edges", "of": {"face": "(1 1 6)", "termination": "AgIn2SbTe2, with AgIn2SbTe2 at 2.29 Å beneath it as cut"}, "method": {"name": "r²SCAN+rVV10 on a slab, with HSE06 for the band edges that are marked so", "program": "dft", "known_error": "In our tests on ten faces, ionisation energies were on average 0.4 eV off in HSE06 and 0.8 in r²SCAN, and up to 1.1 and 1.7 too low (MgO), and seven faces' affinities 0.3 and 0.4 eV off on average, and up to 0.9 and 1.2; the surface energy is untested."}, "notes": ["Those differ slightly, which adds to the error of any difference between the runs, and can by itself fail a check.", "The cut breaks 2.3 Ag–Te (2.77 Å), 2.3 In–Sb (2.81 Å) and 2.3 In–Te (2.83 Å) bonds per nm², for the two new faces together.", "The slab is bare and stoichiometric. A learned potential (PET-OMat) chose its cut and starting positions, from which r²SCAN+rVV10 relaxed it, with its middle held. A reconstruction may have been missed.", "The remaining notes are on the crystal's structure and ground state.", "r²SCAN+rVV10 puts Cu's and Ag's filled d levels too high, so such a compound's gap is typically 0.6 to 1.1 eV too narrow, and can close.", "With spin–orbit coupling a gap in r²SCAN+rVV10 is usually too narrow, so it needn't be nearer the real one than the gap without."], "caution": "Some of these results are doubtful; see the notes after them.", "structure": {"cell": {"a": 4.562, "c": 19.532}, "sites": [["Ag", "2a", 0, 0, 0], ["In", "4e", 0, 0, 0.3338], ["Sb", "2c", 0, 0.5, 0.25], ["Te", "4f", 0, 0.5, 0.5804]], "relaxed_in": "r²SCAN+rVV10", "starting_structure": "a calculated one, made by putting other elements into a structure from the Materials Project or the Crystallography Open Database and relaxing it with the learned potential PET-OMat", "slab": {"atoms": 48, "thickness_A": 18.3, "surface_cell": {"a": 6.45, "b": 13.75, "gamma": 90.0}}}, "values": {"surface_energy_J_per_m2": 0.44, "ionisation_energy_eV": 4.92, "electron_affinity_eV": 4.8, "ionisation_energy_hse06_eV": 5.14, "electron_affinity_hse06_eV": 4.64, "gap_at_face_eV": 0.12, "tensile_surface_stress_averaged_over_directions_N_per_m": 0.4, "outer_atoms_move_out_from_slab_middle_A": {"Te": {"least": 0.06, "greatest": 0.43}, "In": -0.63, "Ag": -0.69, "Sb": 0.28}}, "ground_state": {"method": "r²SCAN+rVV10", "program": "dft", "energy_above_hull_meV_per_atom": 17, "magnetic_order": "none"}, "notes_on_the_results": {"notes": ["The values leave out spin–orbit coupling, which takes the crystal's gap from 0.12 to 0.00 eV, and can move both band edges. If it inverts the bands, the real face may have states that cross the gap."]}, "run_times": {"this_property": ["The learned potential PET-OMat, first guess at the structure, which DFT may not use (6 atoms): 10 s on 4 vCPUs (AMD EPYC).", "The learned potential PET-OMat, screening and relaxations of candidate slabs, 3 runs (at most 128 atoms): from 37 s (1 face) to 4.1 min (13 faces) on 16 vCPUs (AMD EPYC), summing to 5.9 min.", "r²SCAN+rVV10 relaxation in a fixed cell (24 atoms, 16 k-points, cell with vacuum, 4 steps): 4 s on one H100 GPU.", "r²SCAN+rVV10 relaxation in a fixed cell, 5 runs (cell with vacuum): from 42 s (36 atoms, 16 k-points, 2 steps) to 3.6 min (30 atoms, 12 k-points, 21 steps) on 16 vCPUs (AMD EPYC), summing to 9.0 min.", "r²SCAN+rVV10 single point, 5 runs: from 19 s (12 atoms, 100 k-points) to 35 s (6 atoms, 165 k-points) on 4 vCPUs (AMD EPYC), summing to 2.3 min.", "r²SCAN+rVV10 single point, 7 runs (cell with vacuum): from 20 s (30 atoms, 6 k-points) to 79 s (48 atoms, 15 k-points) on 16 vCPUs (AMD EPYC), summing to 5.2 min.", "r²SCAN+rVV10 single point with band energies, 3 runs (cell with vacuum): from 63 s (36 atoms, 25 k-points, bands at 16 k-points) to 2.9 min (48 atoms, 15 k-points, bands at 14 k-points) on 16 vCPUs (AMD EPYC), summing to 5.8 min.", "r²SCAN+rVV10 single point with band energies, 2 runs (6 atoms, bands at 1 k-point): 10 s (72 k-points) and 13 s (147 k-points) on 4 vCPUs (AMD EPYC).", "HSE06 single point (6 atoms, 72 k-points): 13 s on 16 vCPUs (AMD EPYC).", "HSE06 single point, 4 runs: from 19 s (6 atoms, 72 k-points) to 1.7 h (30 atoms, 6 k-points, cell with vacuum) on 16 vCPUs (AMD EPYC), summing to 3.5 h.", "HSE06 single point with band energies (6 atoms, 72 k-points, bands at 3 k-points): 21 s on 16 vCPUs (AMD EPYC).", "Together these used 64 vCPU-hours and 4 s of an H100.", "These runs were for 3 cuts of its faces together."]}}